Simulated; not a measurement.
{"step": "chain-C6* → 2 CCC*", "abbreviations": {"chain-C6": "a chain of bare carbon atoms, C6"}, "face": "TaSi₂(10-12)", "about": "Part of a survey of atoms and small clusters of C, B, Si and P, some with N or O, which a precursor or co-reactant might leave in the thermal atomic layer deposition of TaSi2 on itself. The slab was cut from the crystal at rev-vdW-DF2's lattice (a = 4.800, c = 6.586 Å), and is 7.6 Å thick, with its lowest 52% of atoms held and Si outermost. In rev-vdW-DF2 it had the lowest surface energy of 24 endings of 6 low-index faces that aren't polar, each in its smallest cell, at chemical potentials midway between those of the film's equilibria with its two neighbouring solids. In rev-vdW-DF2's tests of this slab with Cl, CO and an adatom, a finer k-mesh than the energies' moved an energy of adsorption by up to 0.009 eV (0.6%), a wider cell (where the site was the same) by 0.01 eV (0.7%), and more held layers by 0.06 eV (3.8%), where the percentages are of those energies' mean size.", "method": "Plane-wave PAW DFT in our DFT code. rev-vdW-DF2 made the structures and vibrations, from starts that learned potentials proposed, and r²SCAN+rVV10, optB88-vdW and RPBE are single points on those structures. optB88-vdW is close kin to rev-vdW-DF2, so their agreement shows little, and RPBE has no dispersion, so it binds large fragments too weakly. A star marks what is adsorbed. Each fragment is alone in its cell on a clean face, where a film that grows is crowded and rough. Energies are electronic, with no zero-point energy unless they say so. The slab is Ta27Si60, with its lowest 45 atoms held, in a cell of 1.53 nm² by 22.5 Å, with a dipole correction. Its k-mesh is 2×2 shifted for structures and 3×3 shifted for energies, which are extrapolated from a Gaussian smearing of 0.2 eV. Each energy had a search for lower electronic states. rev-vdW-DF2's also tested for a magnet, and the other methods have spin only where it found one. Wavenumbers are with the slab held still, so by the reduced mass the stretch of a bond to one of its atoms is too low, by up to about half where that atom is much the lighter. Reactants and products are each at their lowest found, and apart, from runs that aren't among those timed here. Atoms count as bonded within 1.22 times the sum of their covalent radii plus 0.1 Å, and hollows of different stacking aren't told apart.", "search": "The learned potential PET-MAD began 18 scans and 40 guesses with the bonds half made, and refined the lowest, which it also tried at 24 other places. Another learned potential climbed from 32 copies of the lowest tops. DFT tried 3 of the lowest paths, and a lower one may exist. Moves between sites and conformers are taken to be faster than the step. One calculator jumped between all these structures, which is the likely cause of any warning on its trajectory's energy.", "known_errors": ["Against 15 barriers of small molecules on Ru, Rh, Ir and NiAl, derived from measurements (three are those of functionals that match molecular beams, one of them RPBE), the mean absolute error was 0.41 eV (46% of the mean size) in rev-vdW-DF2, 0.50 (55%) in r²SCAN+rVV10, 0.35 (39%) in optB88-vdW and 0.16 (18%) in RPBE. On average rev-vdW-DF2 put the 7 from the gas 0.56 eV (77%) too low, the 5 splittings on the surface 0.29 eV (31%) too low and the 3 recombinations 0.28 eV (22%) too high. In rev-vdW-DF2, 29 differences between them of over 0.2 eV (0.87 on average) were 58% off, and 86% had the right sign. So rev-vdW-DF2 missed our pass mark (0.2 eV and 25%, with differences under 50% off and 85% right in sign). RPBE met it. Trends between faces are barely tested. No measured case had a halogen, a precursor or a large ligand, or was on Mo or a silicide.", "No measured case had B, Si, P, a bare cluster or a C–C scission, and the error in an energy of formation grows with each atom.", "A random 162 steps were searched again on PET-MAD alone, about three times as hard and from another seed. In rev-vdW-DF2 its top was over 0.1 eV lower (about 14% of a typical barrier) in 24, and that much higher in 11. Only 10 of the lower ones were converged saddles that lead to the products, and those were at most 0.5 eV lower.", "As a test of the program alone, VASP made r²SCAN+rVV10 single points on the same structures for 1099 steps of smaller fragments without spin. Its barriers differed from our DFT code's by a mean 0.004 eV (0.6% of their mean size), and by at most 0.03."], "outcome": "The top is a saddle that was converged on DFT's forces, with a negative curvature along its mode. DFT relaxations from its two sides gave the structures before and after it. Those could stop at 0.05 eV/Å, so either may be a shelf and no true minimum.", "top_above_the_reactants_eV": {"rev-vdW-DF2": 1.66, "r²SCAN+rVV10": 1.6, "optB88-vdW": 1.61, "RPBE": 1.52, "range": "0.14 eV, 9% of their mean size (0.06 eV without RPBE)"}, "reaction_energy_eV": {"rev-vdW-DF2": -0.22, "r²SCAN+rVV10": -0.43, "optB88-vdW": -0.34, "RPBE": -0.26, "range": "0.21 eV, 67% of their mean size (0.21 eV without RPBE)", "signs": "agree"}, "rates": {"about": "By transition-state theory, at kT/h over the highest in free energy of the top and the two sides, with no tunnelling, diffusion or count of equivalent paths. Where two fragments meet, a constant is per site, and is to be multiplied by both coverages. The adsorbate's atoms vibrate harmonically on a rigid slab, with imaginary modes and those under 50 cm⁻¹ raised to that, which understates the entropy of what is loosely bound.", "°C": [200, 300, 400], "forward": {"rev-vdW-DF2_zero_point_change_to_the_top_eV": -0.1, "rev-vdW-DF2_prefactor_over_the_top_at_300_°C_per_s": "6.2e+13", "log10_rate_constant_per_s": {"rev-vdW-DF2": [-3.1, 0.0, 2.2], "r²SCAN+rVV10": [-2.3, 0.6, 2.7], "optB88-vdW": [-2.5, 0.5, 2.6], "RPBE": [-1.5, 1.3, 3.3], "range": [1.6, 1.3, 1.1], "range_without_RPBE": [0.8, 0.6, 0.5]}}, "backward": {"rev-vdW-DF2_zero_point_change_to_the_top_eV": -0.03, "rev-vdW-DF2_prefactor_over_the_top_at_300_°C_per_s": "1.0e+13", "log10_rate_constant_per_s": {"rev-vdW-DF2": [-6.8, -3.3, -0.8], "r²SCAN+rVV10": [-8.3, -4.5, -1.9], "optB88-vdW": [-7.5, -3.9, -1.3], "RPBE": [-5.6, -2.3, 0.0], "range": [2.7, 2.2, 1.9], "range_without_RPBE": [1.5, 1.2, 1.1]}}}, "in_rev-vdW-DF2": {"apart": {"chain-C6*": "C to 1 Si and 2 Ta; C to 1 Si and 1 Ta (×4); C to 2 Si and 1 Ta", "CCC*": "C to 2 Si and 1 Ta; C to 1 Ta; C to 1 Si and 2 Ta"}, "along_the_path": {"before": {"eV_against_the_top_on_the_structures_mesh": -0.62, "parting_C3–C4_Å": 1.47, "bonded": "C to 1 Si and 2 Ta (×2); C to 1 Ta; C to 1 Si and 1 Ta; C to 1 Si; C to 2 Ta"}, "top": {"eV_against_the_top_on_the_structures_mesh": 0.0, "parting_C3–C4_Å": 1.97, "bonded": "C to 1 Si and 2 Ta (×2); C to 1 Ta (×2); C to 1 Si and 1 Ta; C to 1 Si"}, "after": {"eV_against_the_top_on_the_structures_mesh": -1.29, "parting_C3–C4_Å": 3.3, "bonded": "C to 1 Si and 2 Ta (×2); C to 1 Ta (×2); C to 1 Si and 1 Ta (×2)"}}, "at_the_top": {"bonds_to_the_slab_Å": {"C1–Si(s)": [1.88], "C1–Ta(s)": [2.29, 2.32], "C2–Ta(s)": [2.25], "C3–Si(s)": [1.86], "C3–Ta(s)": [2.46], "C4–Si(s)": [1.84], "C5–Ta(s)": [2.36], "C6–Si(s)": [1.82], "C6–Ta(s)": [2.24, 2.33]}, "own_bonds_Å": {"C1–C2": 1.35, "C2–C3": 1.34, "C4–C5": 1.32, "C5–C6": 1.36}, "bader_charge_e": -4.37, "bader_charges_e": {"C1": -1.06, "C2": -0.36, "C3": -0.72, "C4": -0.62, "C5": -0.36, "C6": -1.23}, "work_function_eV": {"clean": 4.94, "with_it": 4.94}, "d_band_centre_of_the_bonded_atoms_when_clean_eV": 0.6, "largest_move_of_a_slab_atom_Å": 0.78, "wavenumbers_cm-1": "448i 228 293 313 340 364 386 404 424 449 471 556 600 630 1152 1159 1559 1650", "structure_Å": "C1 0.00 0.00 0.14; C2 1.06 0.56 0.76; C3 2.25 1.15 0.82; C4 4.07 0.54 1.27; C5 5.11 1.34 1.11; C6 5.82 2.39 0.61; Ta(s) -1.19 1.05 -1.55; Ta(s) 1.81 -0.11 -1.25; Si(s) -1.31 -1.33 -0.08; Si(s) 2.68 2.50 -0.39; Si(s) 4.03 -0.79 0.00; Ta(s) 6.38 0.58 -0.74; Ta(s) 5.03 3.46 -1.19; Si(s) 7.47 3.05 0.18"}}, "notes_on_the_results": {"doubts": ["CCC* moves an atom of the slab by 0.9 Å, so it doesn't simply lie on the face as that was cut.", "The top moves an atom of the slab by 0.78 Å, so it doesn't simply lie on the face as that was cut."]}, "run_times": ["a search for a fragment's poses with the learned potential PET-MAD (93 atoms): 568 s on 16 vCPUs (AMD EPYC).", "a search for a step's saddles with the learned potential PET-MAD (93 atoms): 701 s on 16 vCPUs (AMD EPYC).", "rev-vdW-DF2 search for a saddle and its ends in our DFT code, with the learned potential PET-MAD choosing the steps, 2 runs (93 atoms): 880 to 1,381 s each on 16 vCPUs (AMD EPYC, Intel Xeon).", "rev-vdW-DF2 relaxation of a slab in our DFT code (87 atoms): 36 s on 16 vCPUs (AMD EPYC).", "rev-vdW-DF2 single point on a slab in our DFT code, with a search for lower electronic states, 3 runs (87 to 93 atoms): 24 to 279 s each on 16 vCPUs (AMD EPYC).", "r²SCAN+rVV10 single point on a slab in our DFT code, with a search for lower electronic states, 2 runs (87 to 93 atoms): 109 to 245 s each on 16 vCPUs (AMD EPYC, Intel Xeon).", "optB88-vdW single point on a slab in our DFT code, with a search for lower electronic states, 2 runs (87 to 93 atoms): 45 to 142 s each on 16 vCPUs (AMD EPYC, Intel Xeon).", "RPBE single point on a slab in our DFT code, with a search for lower electronic states, 2 runs (87 to 93 atoms): 39 to 59 s each on 16 vCPUs (AMD EPYC).", "searches for saddles and their ends with a learned potential, and not DFT (93 atoms): 28 s on one shared H100.", "rev-vdW-DF2 force constants of an adsorbate by finite differences in our DFT code (93 atoms): 838 s on 16 vCPUs (Intel Xeon)."]}